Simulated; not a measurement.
{"material": "amorphous Al₀.₇Ta₀.₃O₁.₈ on SiGe₃", "family": "amorphous insulators on silicon, germanium and other cubic channels", "design": {"channel": "SiGe3", "host": "Al", "guest": "Ta", "share": 0.3, "nitrogen": 0}, "what": "one cell of amorphous Al₀.₇Ta₀.₃O₁.₈", "formula": "Al28Ta12O72", "method": "Quenched from the melt with the learned potential PET-MAD, which also gave the vibrations, and relaxed with its cell in r²SCAN (our DFT code). The gap with vibrations is from one snapshot, so its difference from the gap at rest is noisy. A gap is at Γ. It passes over one filled level for every 20 anions, and up to as many empty ones that are spread over fewer than ten atoms. The number of empty levels that are passed over is 4 in r²SCAN, 4 in HSE06, and in dielectric-dependent PBE0 4 at rest and 3 in the snapshot. So those four gaps may not all end on the same level. With 3 empty levels passed over in each, and the same filled ones, the gaps would be 4.23, 5.42, 6.97 and 6.59 eV. Our DFT code is version 0.2.0, and VASP is version 6.6.1, in our patched build r10. PET-MAD gives forces in two ways, as the gradient of its energy and by a quicker direct prediction, which needn't agree with it. This cell was quenched with the gradient, and the glasses in the method's own check against measurements with the direct forces. The optical permittivity is from r²SCAN in VASP.", "check_against_measurements": {"summary": "This method failed its check, against internal photoemission from one group on 12 channels and photoemission from seven groups on silicon. Between channels, a change in the insulator's conduction edge over the channel's valence edge was 0.68 eV off (root mean square), where 0.5 was allowed and predicting no change gives 0.70. A change of insulator was 0.69 eV off for electrons, against 0.64, and 0.87 for holes, against 0.92. Without silica, both were about twice as far off as predicting no change. Against internal photoemission, the conduction edges of insulators other than silica lay 0.5 eV too low on silicon, on average, and 0.5 eV too high on germanium. Barriers for holes were 0.7 eV too high on average, and Al₂O₃'s and HfO₂'s on silicon 0.9 to 2.3 eV too high. Nine of the alloy channels weren't compared, SiGe among them. The channel's gap, which the barrier for electrons subtracts, is unchecked, as are the density, the permittivity and the bonds.", "properties": {}}, "caveats": ["By our own rule, a cell is partly crystallised if its cations' strongest Bragg peak is over half a perfect crystal's. Glassy ones have 0.15 to 0.4 of it, and some lie between.", "The hybrid's gaps of these glasses can miss those of real films by about 2 eV either way. Silica's is 9.9 eV against a measured 8.9 (Afanas'ev and Stesmans, 2000)."], "quench_ps": 13.8, "partly_crystallised": false, "density_g_cm3": 4.447, "optical_permittivity_zz": 3.053, "gap_ev": {"r2scan": 4.281, "hse06": 5.475, "dielectric_dependent_pbe0": 7.021, "dielectric_dependent_pbe0_with_vibrations": 6.593}, "cations": {"Al": {"anions_around": 4.357, "median_bond_angstrom": 1.791}, "Ta": {"anions_around": 5.667, "median_bond_angstrom": 1.971}}, "largest_force_left_ev_angstrom": 0.018, "structure_from_learned_potential": {"lattice_angstrom": [[11.52, 0.0, 0.0], [0.0, 11.52, 0.0], [0.0, 0.0, 11.52]], "sites_fractional": [["O", 0.7378, 0.6888, 0.7713], ["O", 0.7468, 0.3727, 0.7791], ["O", 0.5014, 0.1466, 0.4502], ["Al", 0.8014, 0.6608, 0.2812], ["Al", 0.3214, 0.834, 0.0346], ["O", 0.5416, 0.5124, 0.8296], ["O", 0.1406, 0.5687, 0.239], ["Al", 0.2513, 0.2957, 0.9705], ["Al", 0.2879, 0.9019, 0.5926], ["O", 0.9348, 0.0368, 0.614], ["Al", 0.1327, 0.3098, 0.7294], ["O", 0.3755, 0.4973, 0.2353], ["O", 0.1925, 0.9077, 0.9933], ["Al", 0.5061, 0.273, 0.3657], ["Al", 0.9589, 0.3724, 0.5624], ["Al", 0.6749, 0.9375, 0.2579], ["Ta", 0.042, 0.8247, 0.9621], ["O", 0.3253, 0.6182, 0.8587], ["Al", 0.4968, 0.6347, 0.6098], ["O", 0.6264, 0.5374, 0.6067], ["O", 0.3615, 0.1031, 0.2494], ["O", 0.9779, 0.3544, 0.7147], ["Ta", 0.8088, 0.4435, 0.0679], ["Al", 0.0949, 0.7239, 0.2429], ["O", 0.3262, 0.9041, 0.4327], ["O", 0.7961, 0.9219, 0.7564], ["O", 0.342, 0.3031, 0.3683], ["Al", 0.6708, 0.8258, 0.7205], ["O", 0.5089, 0.419, 0.4356], ["O", 0.5862, 0.8949, 0.1442], ["O", 0.5147, 0.5303, 0.0604], ["O", 0.8732, 0.1702, 0.2233], ["O", 0.6732, 0.3005, 0.3617], ["O", 0.4993, 0.2817, 0.2039], ["O", 0.4292, 0.8714, 0.9358], ["Ta", 0.5574, 0.014, 0.5217], ["Al", 0.3565, 0.6485, 0.2039], ["O", 0.8049, 0.3848, 0.5495], ["O", 0.1739, 0.3596, 0.8624], ["O", 0.3363, 0.9015, 0.1719], ["O", 0.1977, 0.1083, 0.3982], ["Al", 0.2451, 0.4939, 0.5967], ["O", 0.2121, 0.1516, 0.9638], ["O", 0.7412, 0.6012, 0.1482], ["O", 0.7664, 0.5502, 0.9319], ["O", 0.8857, 0.1442, 0.8263], ["Ta", 0.5831, 0.9454, 0.9893], ["Al", 0.5959, 0.6541, 0.1086], ["O", 0.2466, 0.7507, 0.5731], ["O", 0.7057, 0.7731, 0.3169], ["Ta", 0.0284, 0.4822, 0.3063], ["O", 0.0063, 0.2458, 0.4989], ["O", 0.5057, 0.6926, 0.2319], ["O", 0.5665, 0.9218, 0.3784], ["O", 0.9986, 0.9891, 0.0669], ["Al", 0.7897, 0.9927, 0.6216], ["Al", 0.8786, 0.2992, 0.8205], ["O", 0.0599, 0.7373, 0.094], ["Al", 0.7293, 0.2225, 0.2353], ["O", 0.6366, 0.0982, 0.2369], ["O", 0.1068, 0.7338, 0.845], ["Ta", 0.6854, 0.5193, 0.7738], ["O", 0.5274, 0.7501, 0.7029], ["O", 0.2653, 0.7236, 0.3046], ["O", 0.0045, 0.9625, 0.8524], ["O", 0.2749, 0.5424, 0.4514], ["O", 0.736, 0.002, 0.9807], ["O", 0.1609, 0.9791, 0.586], ["O", 0.9535, 0.6606, 0.2975], ["O", 0.5882, 0.9246, 0.8128], ["Al", 0.3681, 0.4522, 0.379], ["Al", 0.5587, 0.7643, 0.3576], ["Al", 0.4485, 0.8681, 0.7776], ["Ta", 0.683, 0.4375, 0.465], ["O", 0.7442, 0.5505, 0.3773], ["O", 0.3007, 0.8473, 0.7458], ["Al", 0.1439, 0.0477, 0.0391], ["Ta", 0.2277, 0.2271, 0.2712], ["O", 0.1426, 0.0919, 0.1915], ["Al", 0.4251, 0.3975, 0.1246], ["O", 0.6848, 0.0967, 0.581], ["Al", 0.424, 0.5293, 0.9305], ["O", 0.8255, 0.9386, 0.2332], ["O", 0.982, 0.0316, 0.3919], ["O", 0.4707, 0.6938, 0.4651], ["Al", 0.004, 0.0729, 0.7501], ["Ta", 0.0709, 0.0978, 0.5153], ["O", 0.107, 0.8807, 0.2747], ["Al", 0.4934, 0.1259, 0.1711], ["O", 0.6333, 0.7466, 0.9899], ["O", 0.1085, 0.1617, 0.6951], ["O", 0.8935, 0.36, 0.9612], ["O", 0.1422, 0.5733, 0.6752], ["O", 0.9128, 0.4488, 0.1922], ["O", 0.6841, 0.8823, 0.5751], ["O", 0.7142, 0.3294, 0.1229], ["Ta", 0.2333, 0.6852, 0.7465], ["O", 0.21, 0.3529, 0.608], ["O", 0.2743, 0.3026, 0.132], ["O", 0.005, 0.4833, 0.4661], ["Al", 0.8498, 0.9883, 0.8845], ["Al", 0.7641, 0.707, 0.9256], ["Al", 0.3082, 0.6984, 0.4479], ["O", 0.5065, 0.0845, 0.0272], ["O", 0.8758, 0.8036, 0.9487], ["O", 0.4398, 0.9633, 0.6276], ["Ta", 0.9542, 0.0299, 0.2301], ["O", 0.1052, 0.3338, 0.2967], ["O", 0.3695, 0.5688, 0.6496], ["O", 0.3264, 0.6876, 0.0657], ["O", 0.3807, 0.388, 0.9748], ["Ta", 0.2557, 0.9587, 0.2974]]}, "structure_after_r2scan": {"lattice_angstrom": [[11.615, 0.132, 0.106], [0.132, 11.105, 0.006], [0.106, 0.006, 11.81]], "sites_fractional": [["O", 0.7253, 0.6951, 0.7841], ["O", 0.7421, 0.3752, 0.7841], ["O", 0.5053, 0.1517, 0.4504], ["Al", 0.7929, 0.6546, 0.2827], ["Al", 0.3195, 0.8188, 0.0202], ["O", 0.5326, 0.5231, 0.8493], ["O", 0.141, 0.5857, 0.2524], ["Al", 0.2531, 0.2937, 0.9691], ["Al", 0.2911, 0.9113, 0.595], ["O", 0.9318, 0.0316, 0.609], ["Al", 0.1326, 0.3104, 0.7259], ["O", 0.3743, 0.4929, 0.2382], ["O", 0.1898, 0.892, 0.9833], ["Al", 0.5153, 0.2739, 0.359], ["Al", 0.9563, 0.3753, 0.5607], ["Al", 0.6797, 0.9381, 0.2558], ["Ta", 0.0348, 0.8249, 0.9547], ["O", 0.3247, 0.6382, 0.8616], ["Al", 0.4922, 0.6356, 0.614], ["O", 0.6193, 0.5342, 0.6189], ["O", 0.3709, 0.0825, 0.2561], ["O", 0.9769, 0.3617, 0.7099], ["Ta", 0.8208, 0.4403, 0.0674], ["Al", 0.0613, 0.7225, 0.2274], ["O", 0.3273, 0.8976, 0.4362], ["O", 0.7881, 0.9254, 0.7515], ["O", 0.3472, 0.2976, 0.3677], ["Al", 0.6632, 0.8319, 0.7221], ["O", 0.5082, 0.4211, 0.4348], ["O", 0.5684, 0.9318, 0.1528], ["O", 0.5203, 0.5194, 0.0704], ["O", 0.8849, 0.1737, 0.2276], ["O", 0.679, 0.3069, 0.3606], ["O", 0.5033, 0.2719, 0.2051], ["O", 0.4293, 0.8694, 0.9332], ["Ta", 0.5584, 0.016, 0.5222], ["Al", 0.3697, 0.648, 0.2056], ["O", 0.8032, 0.3833, 0.5497], ["O", 0.1759, 0.3509, 0.8579], ["O", 0.3251, 0.8936, 0.1511], ["O", 0.1935, 0.094, 0.392], ["Al", 0.248, 0.4984, 0.595], ["O", 0.222, 0.1429, 0.9662], ["O", 0.7432, 0.5916, 0.1545], ["O", 0.7609, 0.5518, 0.94], ["O", 0.8783, 0.1458, 0.8159], ["Ta", 0.5756, 0.9532, 0.9867], ["Al", 0.6016, 0.6423, 0.1141], ["O", 0.2628, 0.7531, 0.5803], ["O", 0.7036, 0.7793, 0.3059], ["Ta", 0.034, 0.4788, 0.3054], ["O", 0.0057, 0.2451, 0.4951], ["O", 0.5148, 0.6911, 0.234], ["O", 0.5686, 0.9241, 0.3818], ["O", 0.0077, 0.9882, 0.0663], ["Al", 0.787, 0.9939, 0.6181], ["Al", 0.8778, 0.3053, 0.8147], ["O", 0.0391, 0.7262, 0.0824], ["Al", 0.7403, 0.2263, 0.2396], ["O", 0.6505, 0.1017, 0.2476], ["O", 0.0998, 0.7313, 0.84], ["Ta", 0.672, 0.5243, 0.7847], ["O", 0.5219, 0.7548, 0.7045], ["O", 0.2954, 0.7399, 0.3039], ["O", 0.997, 0.9621, 0.8476], ["O", 0.2814, 0.5529, 0.4544], ["O", 0.7266, 0.0057, 0.9728], ["O", 0.1551, 0.9721, 0.5827], ["O", 0.9395, 0.6589, 0.294], ["O", 0.58, 0.9363, 0.8122], ["Al", 0.3673, 0.452, 0.3804], ["Al", 0.5613, 0.7636, 0.3595], ["Al", 0.4425, 0.8772, 0.7781], ["Ta", 0.6783, 0.4385, 0.4737], ["O", 0.7324, 0.5603, 0.3894], ["O", 0.2952, 0.8629, 0.7485], ["Al", 0.1551, 0.0382, 0.0429], ["Ta", 0.2429, 0.2145, 0.272], ["O", 0.1543, 0.0778, 0.1919], ["Al", 0.4259, 0.3888, 0.1264], ["O", 0.6847, 0.1027, 0.5752], ["Al", 0.413, 0.5498, 0.9533], ["O", 0.8307, 0.9362, 0.2208], ["O", 0.9781, 0.0203, 0.3884], ["O", 0.4795, 0.6939, 0.4698], ["Al", 0.9979, 0.071, 0.7418], ["Ta", 0.0658, 0.0892, 0.5069], ["O", 0.1043, 0.8678, 0.2688], ["Al", 0.5067, 0.1014, 0.1765], ["O", 0.6337, 0.7563, 0.0108], ["O", 0.1031, 0.1596, 0.69], ["O", 0.8999, 0.3584, 0.954], ["O", 0.1437, 0.5805, 0.6727], ["O", 0.9286, 0.4431, 0.1858], ["O", 0.6817, 0.8802, 0.5771], ["O", 0.7261, 0.3259, 0.1225], ["Ta", 0.2345, 0.6916, 0.7443], ["O", 0.2089, 0.3539, 0.6055], ["O", 0.2808, 0.2879, 0.1324], ["O", 0.9976, 0.4847, 0.4587], ["Al", 0.8411, 0.9878, 0.8766], ["Al", 0.7577, 0.7127, 0.932], ["Al", 0.3202, 0.7166, 0.4486], ["O", 0.5029, 0.0984, 0.0256], ["O", 0.8669, 0.8136, 0.943], ["O", 0.4371, 0.9719, 0.6267], ["Ta", 0.9606, 0.0245, 0.2281], ["O", 0.1203, 0.3329, 0.2984], ["O", 0.369, 0.5644, 0.6578], ["O", 0.3459, 0.6683, 0.0623], ["O", 0.3675, 0.4011, 0.9849], ["Ta", 0.2597, 0.9347, 0.2904]]}, "run_times": ["r²SCAN and HSE06 on the channel's crystal in our DFT code (8 atoms): 227 s on 16 vCPUs (AMD EPYC).", "melt and quench of the insulator on the channel with PET-MAD, 10 runs (244 atoms): 523 to 1,383 s each on 16 vCPUs (Intel Xeon).", "r²SCAN relaxation of the stack in our DFT code, 10 runs (244 atoms): 176 to 555 s each on 16 vCPUs (AMD EPYC, Intel Xeon).", "melt, quench and vibrations of the glass with PET-MAD, on its energy's gradient, 6 runs (112 atoms): 3,404 to 3,529 s each on 4 vCPUs (AMD EPYC).", "r²SCAN relaxation of the glass in our DFT code, 6 runs (112 atoms): 133 to 341 s each on 16 vCPUs (AMD EPYC, Intel Xeon).", "levels of the glass in our DFT code, once with HSE06 and twice with dielectric-dependent PBE0, 6 runs (112 atoms): 190 to 817 s each on 16 vCPUs (AMD EPYC, Intel Xeon)."]}